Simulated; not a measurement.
{"formula": "SrBi2S4", "space_group": "Cmcm", "property": "refractive index and optical absorption", "method": {"name": "r²SCAN with spin–orbit coupling, by independent particles, with the shift that would give HSE06's gap without the coupling, and without excitons, local fields or phonons", "program": "dft", "known_error": "In our tests it missed 15 measured gaps of compounds of Tl, Pb or Bi by 0.4 eV on average, mostly too low, and eight refractive indices were 4% too high."}, "notes": ["Each transition is smeared by 0.1 eV, which limits how well an onset is placed.", "The remaining notes are on the crystal's structure and ground state.", "The ground state's two gaps alone don't show whether spin–orbit coupling has inverted the bands.", "Without spin–orbit coupling, the gap in r²SCAN+rVV10 of a compound of Pb, Bi or Po can be far wider than the real one, as it is in PbTe and Bi₂Te₃.", "With spin–orbit coupling a gap in r²SCAN+rVV10 is usually too narrow, unless the bands are inverted, so it needn't be nearer the real one than the gap without."], "caution": "The crystal's structure or ground state is in some doubt; see the notes after the results.", "structure": {"cell": {"a": 4.02, "b": 13.28, "c": 13.633}, "sites": [["Sr", "4c", 0, 0.114, 0.25], ["Bi", "8f", 0, 0.3662, 0.0719], ["S", "4a", 0, 0, 0], ["S", "4c", 0, 0.4552, 0.25], ["S", "8f", 0, 0.272, 0.6184]], "relaxed_in": "r²SCAN+rVV10", "starting_structure": "a calculated one from the Alexandria database"}, "values": {"refractive_index_at_long_wavelengths": 3.43, "electronic_permittivity": 11.8, "refractive_index_at_589_nm": 4.1, "refractive_index_at_589_nm_by_polarisation": {"along a": 4.29, "along b": 4.12, "along c": 3.9}, "birefringence_at_long_wavelengths": 0.303, "birefringence_at_589_nm": 0.39, "abbe_number": null, "onset_of_direct_absorption_at_1_per_μm_eV": 1.0, "onset_above_band_gap_eV": 0.21, "onset_of_direct_absorption_at_10_per_μm_eV": 1.85, "direct_absorption_at_589_nm_per_μm": 19, "efficiency_of_an_ideal_solar_cell_0.5_μm_thick_by_direct_absorption_percent": 22.5}, "ground_state": {"method": "r²SCAN+rVV10", "program": "dft", "energy_above_hull_meV_per_atom": 21, "magnetic_order": "none"}, "notes_on_the_results": {"notes": ["Every transition is moved up by 0.26 eV, which without the coupling would make the least direct gap 1.56 eV, as in HSE06. The coupling narrows r²SCAN's least direct gap by 0.78 eV, to 0.53 eV, which the shift makes 0.79 eV. It narrows r²SCAN's band gap by 0.78 eV, and the same change turns the 1.56 eV in HSE06 into 0.79 eV.", "The polarisations' onsets lie close together: their spread, from where one reaches 1 per μm to where all do, is 0.04 eV.", "Up to 8 eV, the mean ε₂, smoothed by 0.1 eV, has a peak of 16 at 3.4 eV.", "Light of 589 nm lies above the direct gap, so the index there is the real part of a complex one, which we haven't tested and which can change fast with the wavelength. The mean index doesn't rise from 656 nm to 486, where it is 4.15 and 3.97, so it has no Abbe number.", "Sunlight (AM1.5G) offers 55.3 mA/cm² above the band gap of 0.79 eV, of which a film 500 nm thick on a mirror, with no reflection at its front, absorbs 48.8. With only the radiative loss of a perfect absorber with that gap, a film's efficiency would be 22.5%.", "Without the coupling, by the same functional and shift, absorption would reach 1 per μm at 1.80 eV, which is 0.24 eV above its band gap of 1.56 eV; the spread between polarisations would be 0.28 eV; at 589 nm the absorption would be 3.5 per μm and the index 3.80; a film's efficiency would be 24.4%.", "The remaining notes are on the crystal's structure and ground state.", "Another structure of this formula, one built by analogy with a form of PbBi₂S₄, in space group Pnma, lies 20 meV per atom below the crystal."]}, "run_times": {"this_property": ["r²SCAN single point, 2 runs (14 atoms): 11 s (24 k-points) and 17 s (108 k-points) on 4 vCPUs (AMD EPYC).", "r²SCAN single point with band energies (14 atoms, 24 k-points, bands at 61 k-points): 6 s on 16 vCPUs (AMD EPYC).", "r²SCAN single point with band energies (14 atoms, 24 k-points, bands at 33 k-points): 16 s on 4 vCPUs (AMD EPYC).", "HSE06 single point with band energies (14 atoms, 40 k-points, bands at 5 k-points): 30 s on 16 vCPUs (AMD EPYC).", "r²SCAN+SOC single point with band energies (14 atoms, 24 k-points, with a search for the band edges over many further k-points): 19 s on 16 vCPUs (AMD EPYC).", "r²SCAN+SOC single point with independent-particle optics (14 atoms, 96 k-points, 2,592-point k-mesh for the optics, 280 bands): 16 min on 16 vCPUs (AMD EPYC).", "r²SCAN single point with independent-particle optics (14 atoms, 96 k-points, 2,592-point k-mesh for the optics, 140 bands): 96 s on 16 vCPUs (AMD EPYC).", "r²SCAN single point with independent-particle optics (14 atoms, 48 k-points, 24-point k-mesh for the optics, 140 bands, k·p interpolation between the k-points): 86 s on 4 vCPUs (AMD EPYC).", "Together these used 5.2 vCPU-hours."]}}